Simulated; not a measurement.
{"material": "Pt(001) on KCl(110) (rock salt structure)", "family": "metal films on oxides and halides", "design": {"metal": "Pt(001)", "substrate": "KCl(110)"}, "interface": "Pt(001) on KCl(110) (rock salt structure)", "metal_structure": "fcc", "model": "A clean film on a clean face, at 0 K. It is strained to a common cell with at least six of its atoms to a layer, and never to a smaller one or a multiple of that, even where the two lattices match, so it usually meets the face at many different sites. The work of adhesion is the work to part them, or twice the metal's surface energy if that is less. The contact angle follows from it by the Young–Dupré equation.", "method": "r²SCAN+rVV10 with PAW at 450 eV, in the DFT code. The learned potential PET-MAD searched for the face's reconstruction and the film's placing, and DFT relaxed the lowest that it found, with the ceramic's lower half held and the film's outer layers rigid. There is no dipole correction. Each material's crystal and surface energy, and an insulator's band edges, were calculated once beforehand, and aren't among this design's timed runs.", "check_against_measurements": {"summary": "The work of adhesion was compared with published wetting, mostly read at second hand (Harding 1970, Ogino 1973, Li 1992, Gladkikh 2015, and others). Nearly all is of liquid drops, whose works were divided by 0.78, the median ratio of the liquids' measured tensions to the calculated surface energies. On 46 pairs, changes were 0.73 J/m² off, against 0.84 for predicting none, but changes of substrate alone were no better than predicting none, and Fe, Co and Ni on silica came out about 1 J/m² too low. So the least change is supported only for a change of metal. A single contact angle, fitted to all pairs, does better, at 0.60. Pairs that reacted in the laboratory were left out, though some are allowed here, such as Ti on MgO. The angle was not scored, and the height and the barrier are unchecked. Three pairs that were found later, on Y₂O₃ and BaTiO₃, were missed by 0.4 to 0.6 J/m², and leave those figures nearly as they are. Only 16 of the listed crystals were compared, so the rest are unchecked, as are films of Sb, Bi and compounds.", "properties": {"work of adhesion": {"bar": "missed, with an error in a change of 0.73 J/m² where at most 0.45 was allowed, and 73% of signs right where 80% were needed", "least_change_taken_as_resolved": "0.8 J/m²"}}, "failed": {"a work of adhesion's change between two substrates": "an error in a change of 0.68 J/m², against a bar of 0.45 and 0.60 for predicting no change"}}, "work_of_adhesion_J_per_m2": 0.64, "work_to_part_J_per_m2": 0.64, "work_to_part_before_sides_relax_J_per_m2": 0.75, "work_to_part_by_PET_MAD_J_per_m2": 0.31, "given_back_as_sides_relax_J_per_m2": {"film": 0.07, "ceramic": 0.04}, "contact_angle_degrees": 138, "metal_surface_energy_J_per_m2": 2.5, "ceramic_surface_energy_mean_of_both_faces_J_per_m2": 0.36, "first_layer_above_highest_ceramic_atom_angstrom": 2.53, "first_layer_to_nearest_ceramic_atom": {"Pt–K": {"least_angstrom": 3.04, "mean_angstrom": 3.58, "film_atoms": 18, "film_atoms_near_the_least": 7, "near_means_within_angstrom": 0.35}, "Pt–Cl": {"least_angstrom": 2.45, "mean_angstrom": 3.42, "film_atoms": 18, "film_atoms_near_the_least": 4, "near_means_within_angstrom": 0.35}}, "in_the_top_angstrom_of_a_cell_of_the_bare_face": "1 Cl and 1 K", "area_angstrom2": 137.5, "film_principal_strains": [0.0252, -0.0334], "angle_as_laid_between_film_shortest_in_plane_bond_and_face_shortest_repeat_degrees": 7.3, "k_mesh": [4, 2, 1], "electron_barrier_with_HSE06_edges_eV": 3.16, "ceramic_HSE06_gap_on_its_mesh_eV": 6.6, "barrier_range_over_the_middle_atoms_eV": 0.88, "barrier_definition": "The bulk's HSE06 conduction edge, lined up on the electrostatic potential at the slab's middle atoms, less the slab's r²SCAN+rVV10 Fermi level. The range is the span of those atoms' line-ups. That span is between single sites of a thin, relaxed slab, and isn't the mean's error. In 173 test designs the innermost atoms alone moved the mean by at most about 0.25 eV.", "bulk_HSE06_and_r2SCAN_edges_seconds_on_16_CPUs": 6, "structure_relaxed_by_PET_MAD": {"cell_angstrom": [[4.409, 6.235, 0.0], [-13.227, 12.47, 0.0], [0.0, 0.0, 26.304]], "elements": ["K", "K", "K", "K", "K", "Cl", "Cl", "Cl", "Cl", "Cl", "K", "K", "K", "K", "K", "Cl", "Cl", "Cl", "Cl", "Cl", "K", "K", "K", "K", "K", "Cl", "Cl", "Cl", "Cl", "Cl", "K", "K", "K", "K", "K", "Cl", "Cl", "Cl", "Cl", "Cl", "Pt", "Pt", "Pt", "Pt", "Pt", "Pt", "Pt", "Pt", "Pt", "Pt", "Pt", "Pt", "Pt", "Pt", "Pt", "Pt", "Pt", "Pt", "Pt", "Pt", "Pt", "Pt", "Pt", "Pt", "Pt", "Pt", "Pt", "Pt", "Pt", "Pt", "Pt", "Pt", "Pt", "Pt", "Pt", "Pt", "Pt", "Pt", "Pt", "Pt", "Pt", "Pt", "Pt", "Pt", "Pt", "Pt", "Pt", "Pt", "Pt", "Pt", "Pt", "Pt", "Pt", "Pt", "Pt", "Pt", "Pt", "Pt", "Pt", "Pt", "Pt", "Pt", "Pt", "Pt", "Pt", "Pt", "Pt", "Pt", "Pt", "Pt", "Pt", "Pt"], "positions_angstrom": [[-6.615, 15.585, 5.544], [-2.206, 9.35, 5.544], [-6.615, 9.35, 5.544], [-11.024, 15.585, 5.544], [-2.206, 3.114, 5.544], [-6.611, 12.466, 5.5], [-2.202, 6.231, 5.5], [-2.202, 12.466, 5.5], [-11.02, 12.466, 5.5], [2.207, 6.231, 5.5], [-8.818, 12.47, 7.645], [-4.409, 6.235, 7.645], [-4.409, 12.47, 7.645], [0.0, 0.0, 7.645], [0.0, 6.235, 7.645], [-8.818, 15.588, 7.645], [-4.409, 9.353, 7.645], [-8.818, 9.353, 7.645], [0.0, 3.118, 7.645], [0.0, 9.353, 7.645], [-6.642, 15.614, 9.938], [-2.216, 9.338, 10.07], [-6.617, 9.357, 9.93], [2.176, 3.176, 10.062], [-2.226, 3.134, 9.885], [-6.628, 12.49, 9.888], [-2.202, 6.254, 9.862], [-6.623, 6.18, 9.864], [-11.029, 12.564, 9.863], [2.207, 6.251, 9.873], [-8.856, 12.41, 12.059], [-4.442, 6.191, 11.974], [-4.408, 12.583, 12.061], [-13.173, 12.593, 12.007], [-0.001, 6.257, 12.023], [-8.896, 15.795, 12.42], [-4.469, 9.248, 12.379], [-8.833, 9.371, 11.956], [-0.334, 3.213, 12.346], [0.181, 9.326, 12.292], [-7.098, 22.48, 14.918], [-9.354, 19.39, 14.975], [-12.019, 18.982, 14.951], [-9.814, 22.217, 14.703], [-12.519, 21.751, 14.691], [-15.222, 21.432, 14.918], [-10.31, 24.944, 14.928], [-12.98, 24.52, 14.977], [-15.672, 24.199, 14.922], [-18.371, 23.884, 14.962], [-13.527, 27.244, 14.713], [-16.226, 26.944, 14.89], [-18.909, 26.604, 14.927], [-21.593, 26.236, 14.954], [-16.643, 29.756, 14.944], [-19.327, 29.426, 14.905], [-8.794, 16.666, 14.725], [-6.657, 19.693, 14.922], [-9.928, 15.036, 16.836], [-7.764, 18.082, 16.812], [-10.435, 17.78, 16.863], [-8.219, 20.919, 16.863], [-10.919, 20.605, 16.818], [-13.592, 20.24, 16.847], [-8.729, 23.661, 16.851], [-11.395, 23.259, 16.782], [-14.101, 22.977, 16.867], [-16.805, 22.615, 16.837], [-11.883, 26.104, 16.868], [-14.557, 25.816, 16.805], [-17.258, 25.408, 16.874], [-19.975, 25.065, 16.879], [-15.074, 28.51, 16.846], [-17.777, 28.175, 16.851], [-20.476, 27.846, 16.843], [-18.286, 30.954, 16.878], [-7.115, 22.461, 18.841], [-9.319, 19.343, 18.841], [-12.014, 18.997, 18.841], [-9.809, 22.115, 18.841], [-12.504, 21.768, 18.841], [-15.198, 21.422, 18.841], [-10.299, 24.886, 18.841], [-12.994, 24.539, 18.841], [-15.688, 24.193, 18.841], [-18.382, 23.847, 18.841], [-13.483, 27.311, 18.841], [-16.178, 26.964, 18.841], [-18.872, 26.618, 18.841], [-21.566, 26.271, 18.841], [-16.668, 29.735, 18.841], [-19.362, 29.389, 18.841], [-8.83, 16.572, 18.841], [-6.625, 19.69, 18.841], [-9.932, 15.013, 20.804], [-7.727, 18.131, 20.804], [-10.422, 17.785, 20.804], [-8.217, 20.902, 20.804], [-10.911, 20.556, 20.804], [-13.606, 20.209, 20.804], [-8.707, 23.673, 20.804], [-11.401, 23.327, 20.804], [-14.096, 22.981, 20.804], [-16.79, 22.634, 20.804], [-11.891, 26.098, 20.804], [-14.586, 25.752, 20.804], [-17.28, 25.405, 20.804], [-19.974, 25.059, 20.804], [-15.075, 28.523, 20.804], [-17.77, 28.176, 20.804], [-20.464, 27.83, 20.804], [-18.26, 30.948, 20.804]]}, "structure_relaxed_by_DFT": {"cell_angstrom": [[4.409, 6.235, 0.0], [-13.227, 12.47, 0.0], [0.0, 0.0, 26.304]], "elements": ["K", "K", "K", "K", "K", "Cl", "Cl", "Cl", "Cl", "Cl", "K", "K", "K", "K", "K", "Cl", "Cl", "Cl", "Cl", "Cl", "K", "K", "K", "K", "K", "Cl", "Cl", "Cl", "Cl", "Cl", "K", "K", "K", "K", "K", "Cl", "Cl", "Cl", "Cl", "Cl", "Pt", "Pt", "Pt", "Pt", "Pt", "Pt", "Pt", "Pt", "Pt", "Pt", "Pt", "Pt", "Pt", "Pt", "Pt", "Pt", "Pt", "Pt", "Pt", "Pt", "Pt", "Pt", "Pt", "Pt", "Pt", "Pt", "Pt", "Pt", "Pt", "Pt", "Pt", "Pt", "Pt", "Pt", "Pt", "Pt", "Pt", "Pt", "Pt", "Pt", "Pt", "Pt", "Pt", "Pt", "Pt", "Pt", "Pt", "Pt", "Pt", "Pt", "Pt", "Pt", "Pt", "Pt", "Pt", "Pt", "Pt", "Pt", "Pt", "Pt", "Pt", "Pt", "Pt", "Pt", "Pt", "Pt", "Pt", "Pt", "Pt", "Pt", "Pt", "Pt"], "positions_angstrom": [[-6.615, 15.585, 5.544], [-2.206, 9.35, 5.544], [-6.615, 9.35, 5.544], [-11.024, 15.585, 5.544], [-2.206, 3.114, 5.544], [-6.611, 12.466, 5.5], [-2.202, 6.231, 5.5], [-2.202, 12.466, 5.5], [-11.02, 12.466, 5.5], [2.207, 6.231, 5.5], [-8.818, 12.47, 7.645], [-4.409, 6.235, 7.645], [-4.409, 12.47, 7.645], [0.0, 0.0, 7.645], [0.0, 6.235, 7.645], [-8.818, 15.588, 7.645], [-4.409, 9.353, 7.645], [-8.818, 9.353, 7.645], [0.0, 3.118, 7.645], [0.0, 9.353, 7.645], [-6.63, 15.627, 9.947], [-2.218, 9.338, 9.998], [-6.623, 9.359, 9.921], [2.183, 3.183, 9.992], [-2.227, 3.139, 9.842], [-6.62, 12.496, 9.908], [-2.201, 6.254, 9.866], [-6.617, 6.182, 9.872], [-11.025, 12.568, 9.87], [2.202, 6.263, 9.879], [-8.855, 12.454, 12.025], [-4.428, 6.168, 11.946], [-4.389, 12.556, 12.028], [-13.188, 12.634, 11.965], [-0.009, 6.267, 11.988], [-8.874, 15.845, 12.314], [-4.475, 9.203, 12.295], [-8.816, 9.381, 11.977], [-0.344, 3.236, 12.28], [0.204, 9.326, 12.244], [-7.084, 22.449, 14.9], [-9.328, 19.347, 14.951], [-12.003, 18.965, 14.915], [-9.794, 22.145, 14.66], [-12.511, 21.738, 14.652], [-15.212, 21.422, 14.902], [-10.299, 24.91, 14.895], [-12.976, 24.52, 14.955], [-15.668, 24.191, 14.867], [-18.366, 23.866, 14.93], [-13.506, 27.272, 14.656], [-16.202, 26.939, 14.861], [-18.892, 26.593, 14.873], [-21.571, 26.227, 14.93], [-16.636, 29.74, 14.887], [-19.325, 29.397, 14.87], [-8.794, 16.596, 14.666], [-6.63, 19.67, 14.864], [-9.915, 15.017, 16.788], [-7.742, 18.08, 16.774], [-10.411, 17.755, 16.816], [-8.21, 20.903, 16.811], [-10.911, 20.6, 16.766], [-13.58, 20.222, 16.798], [-8.721, 23.645, 16.8], [-11.384, 23.256, 16.749], [-14.086, 22.96, 16.814], [-16.794, 22.611, 16.788], [-11.886, 26.106, 16.817], [-14.558, 25.788, 16.772], [-17.253, 25.401, 16.825], [-19.965, 25.051, 16.835], [-15.058, 28.49, 16.793], [-17.764, 28.164, 16.799], [-20.467, 27.841, 16.792], [-18.271, 30.934, 16.83], [-7.107, 22.45, 18.756], [-9.312, 19.333, 18.756], [-12.006, 18.986, 18.756], [-9.802, 22.104, 18.756], [-12.496, 21.758, 18.756], [-15.19, 21.411, 18.756], [-10.292, 24.875, 18.756], [-12.986, 24.529, 18.756], [-15.68, 24.182, 18.756], [-18.375, 23.836, 18.756], [-13.476, 27.3, 18.756], [-16.17, 26.954, 18.756], [-18.864, 26.607, 18.756], [-21.559, 26.261, 18.756], [-16.66, 29.725, 18.756], [-19.354, 29.378, 18.756], [-8.822, 16.562, 18.756], [-6.617, 19.679, 18.756], [-9.924, 15.003, 20.719], [-7.72, 18.12, 20.719], [-10.414, 17.774, 20.719], [-8.21, 20.892, 20.719], [-10.904, 20.545, 20.719], [-13.598, 20.199, 20.719], [-8.699, 23.663, 20.719], [-11.394, 23.316, 20.719], [-14.088, 22.97, 20.719], [-16.782, 22.624, 20.719], [-11.884, 26.088, 20.719], [-14.578, 25.741, 20.719], [-17.272, 25.395, 20.719], [-19.967, 25.048, 20.719], [-15.068, 28.512, 20.719], [-17.762, 28.166, 20.719], [-20.456, 27.82, 20.719], [-18.252, 30.937, 20.719]]}, "notes_on_the_results": {"warnings": ["The ceramic's top, from which the height is taken, is at its highest Cl, and 0.26 Å above the bare face's. Of the atoms in its outer 1 Å, 4 of 5 Cl have risen by 0.22 to 0.29 Å. The rest have kept their heights within 0.1 Å."]}, "run_times": ["search of a film's placings with PET-MAD (112 atoms): 48 s on 16 vCPUs (AMD EPYC).", "r²SCAN+rVV10 relaxation of a slab, 5 runs (40 to 112 atoms): 22 to 615 s each on 16 vCPUs (AMD EPYC, Intel Xeon).", "r²SCAN+rVV10 levels of a slab (112 atoms): 109 s on 16 vCPUs (AMD EPYC)."]}